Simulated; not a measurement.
{"formula": "Na3NbSe4", "space_group": "P-43m", "property": "refractive index and optical absorption", "method": {"name": "r²SCAN+rVV10 by independent particles, moved to HSE06's gap, without excitons, local fields, phonons or spin–orbit coupling", "program": "dft", "known_error": "In our tests on 54 crystals with direct gaps over 1.2 eV, it missed the refractive index measured below the gap by 3% on average, while Abbe numbers were about a quarter too high, and absorption near the edge was often only half the measured."}, "notes": ["The onsets share the error of HSE06's gap. In our tests on 150 semiconductors to which it gave 1 to 4 eV, HSE06 missed the measured gap by 0.3 eV on average, and was up to about 1 eV too narrow in ionic ones.", "The remaining notes are on the crystal's structure and ground state.", "The gap in r²SCAN+rVV10 is typically 20 to 30% too narrow, by our tests."], "values": {"refractive_index_at_long_wavelengths": 1.83, "electronic_permittivity": 3.34, "refractive_index_at_589_nm": 1.94, "abbe_number": 8.4, "onset_of_direct_absorption_at_1_per_μm_eV": 3.42, "onset_above_band_gap_eV": 0.19, "onset_of_direct_absorption_at_10_per_μm_eV": 3.45, "direct_absorption_at_589_nm_per_μm": 0, "efficiency_of_an_ideal_solar_cell_0.5_μm_thick_by_direct_absorption_percent": 1.4}, "structure": {"cell": {"a": 7.062}, "sites": [["Na", "3c", 0, 0.5, 0.5], ["Nb", "1b", 0.5, 0.5, 0.5], ["Se", "4e", 0.3028, 0.3028, 0.3028]], "relaxed_in": "r²SCAN+rVV10", "starting_structure": "a calculated one from the Open Quantum Materials Database"}, "ground_state": {"method": "r²SCAN+rVV10", "program": "dft", "energy_above_hull_meV_per_atom": 109, "magnetic_order": "none"}, "notes_on_the_results": {"notes": ["Every transition is moved up by 0.60 eV, which makes the least direct gap 3.42 eV, as in HSE06. The band gap in HSE06 is 3.23 eV, and without phonons nothing is absorbed between the two.", "The transition across r²SCAN+rVV10's least direct gap, at M, is forbidden or nearly so: its Kane energy 2|p|²/m is under 0.01 eV. The first transition at that point whose mean Kane energy is 1 eV or more lies 0.23 eV higher. But absorption is strong just above that gap, so the transition across the least direct gap doesn't describe the edge.", "Up to 10 eV, the mean ε₂, smoothed by 0.1 eV, has 6 peaks, of which the lowest in energy and the most prominent are 6.2 at 3.6 eV, 6.0 at 4.5 eV, 3.7 at 5.5 eV and 7.9 at 6.3 eV.", "The remaining notes are on the crystal's structure and ground state.", "The crystal lies 109 meV per atom above another structure of this formula, one built by analogy with a form of Na₃NbO₄, in space group C2/m."]}, "run_times": {"this_property": ["HSE06 single point (8 atoms, 32 k-points): 10 s on 16 vCPUs (AMD EPYC).", "r²SCAN+rVV10 single point with independent-particle optics (8 atoms, 54 k-points, 116 bands, k·p interpolation between the k-points): 38 s on 4 vCPUs (Intel Xeon).", "r²SCAN+rVV10 single point with independent-particle optics (8 atoms, 54 k-points, 1 k-point for the optics, 28 empty bands): 36 s on 4 vCPUs (Intel Xeon).", "Together these used 7.6 vCPU-minutes."]}}